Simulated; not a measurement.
{"formula": "K3Ir2H9", "space_group": "P6_3/mmc", "property": "Mössbauer parameters", "of": {"nucleus": "193Ir"}, "method": {"name": "r²SCAN", "program": "dft", "known_error": "These runs use's own PAW data, which differ from the ground state's."}, "notes": ["Spin–orbit coupling is left out, which can move the gradients at and beside Ir. In our tests it moved some heavy elements' by next to nothing, and Bi's in Bi₂Se₃ by over half.", "The remaining notes are on the crystal's structure and ground state.", "The gap in r²SCAN is typically 20 to 30% too narrow, by our tests.", "With spin–orbit coupling a gap in r²SCAN is usually too narrow, so it needn't be nearer the real one than the gap without."], "values": {"sites": {"Ir": {"isomer_shift_mm_per_s": 0.47, "quadrupole_splitting_mm_per_s": -3.37, "Vzz_1e21_V_per_m2": -21.8, "asymmetry": 0, "Vzz_axis": "along c"}}}, "structure": {"cell": {"a": 5.681, "c": 14.492}, "sites": [["K", "2b", 0, 0, 0.25], ["K", "4f", "1/3", "2/3", 0.084], ["Ir", "4f", "1/3", "2/3", 0.6632], ["H", "6h", 0.5281, 0.0562, 0.25], ["H", "12k", 0.2094, 0.4188, 0.5908]], "relaxed_in": "r²SCAN", "starting_structure": "a calculated one from the Alexandria database"}, "ground_state": {"method": "r²SCAN", "program": "dft", "energy_above_hull_meV_per_atom": 0, "magnetic_order": "none"}, "notes_on_the_results": {"notes": ["The parameters are for atoms at rest. Velocities are for the γ ray of 73 keV. The splitting has the sign of eQVzz, for the ground level's tabulated quadrupole moment Q of +751 mb (Stone, IAEA, INDC(NDS)-0833, 2021).", "By Löwdin's projections in the DFT code, Ir's d orbitals hold 8.11 electrons, and dxy + dx²−y² − (dxz + dyz)/2 − dz² is +0.33, with z along the axis of Vzz. These counts move charge from anions to cations, so they compare only between sites with like neighbours, and to about 0.03 electron. A positive imbalance makes Vzz more positive, but uneven p orbitals, which aren't counted, often outweigh it.", "The isomer shift is against Ir metal, from the density at the nucleus by a straight line that is fitted to the measured shifts of 7 sites. So few sites make the known error itself unsure, and five of them are complex ions, which we calculated in salts of our own choice."]}, "run_times": {"this_property": ["r²SCAN single point with electric field gradients (28 atoms, 147 k-points): 31 s on 4 vCPUs (Intel Xeon).", "r²SCAN single point (28 atoms, 147 k-points): 20 s on 4 vCPUs (Intel Xeon).", "Together these used 3.4 vCPU-minutes."]}}